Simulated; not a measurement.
{"film": "amorphous In–Ga–Zn oxide (In:Ga:Zn = 2:3:1)", "defect": "one added O", "series": "Added O atoms in amorphous In–Ga–Zn oxide (In:Ga:Zn = 2:3:1), from site to site", "method": "Plane-wave PAW DFT in our DFT code, at the one k-point (¼, ¼, ¼) and at the film's own fixed lattice. r²SCAN found the structures, with the middle of a smooth cutoff at 330 eV in the searches and then at 540 eV. HSE06, DD-PBE0 and HISS are single points at those structures, at 510 eV. DD-PBE0 has 1/ε∞ = 0.282 of exact exchange, by the film's calculated ε∞, and HISS is a double range-separated hybrid. An even number of electrons was relaxed without spin, and then tested for a lower magnetic state in r²SCAN, but in the hybrids only at a peroxide's saddles with a narrow gap. \"HSE06, relaxed\" is no single point, but has each structure converged again in HSE06. At each charge DFT relaxed starting structures about the site. Where a first round of those gave a form of the wanted sort, with an even number of electrons, a learned potential proposed more. The lowest form of that sort was taken, which needn't be the lowest in the cell. Where hops were searched, it then settled, step by step, into any lower minimum that it reaches with its charge kept, either over less than 0.2 eV or, if that minimum is no hop away, by a way no higher than its lowest hop. The film wasn't annealed about it. At −2 the added O is an oxide ion like the rest, and is taken to be the one that is left over when all O are matched to the perfect film's sites by the least movement. At 0 two O are bonded, as a peroxide. The first starts lay within about 3.5 Å of the chosen O, and were followed wherever they relaxed to. The charge −1, which has one hole within 4.2 Å of the added O, was searched from their forms. A single hole counts as trapped if two atoms have at least 0.45 of its spin in r²SCAN, by Hirshfeld's moments. r²SCAN tends to spread a hole, and to distort the film too little about it. It may find none where a hybrid would, and the hybrids' single points may bind one too weakly. That, or a missed form, would make the correlation energy U too low. So a hole was also relaxed in HSE06 directly, with the metals pushed back from one O near the defect, and the spin set there. It began from r²SCAN's lowest minimum, or from the form with no hole, and r²SCAN's starts may include its result. In \"HSE06, relaxed\", levels and comparisons between sites take the lower of the two forms, unless that hole went over 4.2 Å away. Where it's over 0.1 eV the lower, those comparisons leave out the other methods' values that involve this charge, as a film's means always do. They leave out those values in every method where HSE06's hole didn't stay at the defect, and r²SCAN's lies over 0.2 eV above one that spread or went elsewhere. A formation energy has the Fermi level at the same method's conduction edge, counts O from ½O₂ at rest, and has Kumagai and Oba's correction for a charge's images. A level (q/q′) is the Fermi level at which those charges' lowest forms tie. Unless they say otherwise, levels are counted from the same method's conduction edge in the perfect cell, with its atoms at rest, so a positive one is in the band. The valence edge is that cell's highest filled level, and a level under it means that the holes would rather be in the band. Two charges' forms may lie at different places, and what is calculated from both then includes the energy of that move. The edges are from a 2×2×2 mesh through Γ. Electrons that spread over more than a quarter of the atoms are the band's, and give no value. Atoms' charges and spins, lengths and harmonic wavenumbers are r²SCAN's, the last with all but the defect's own atoms held. A free energy adds the ideal gases, those atoms' modes and an O₂'s spin states, less the chosen O's three modes for each O of the film that those atoms include or replace, and no other change in the film's vibrations or edges. To see whether the glass itself had relaxed, each of r²SCAN's forms was undone and relaxed, which can miss a gain. A form one hop away wasn't, and may include one. It's the end of a hop that was recorded, and others may end lower. In, Ga and Zn count as bonded to O, F or N within 2.65, 2.35 and 2.5 Å, and to Cl within 0.35 more. Two anions are bonded within 2.1 Å, or 2.3 with Cl. A metal's count of O leaves out an added O₂. Its bond to O is broken or made if it passes that length by 0.15 Å on both sides. Coordinates are in Å from the middle of the defect's anions, or from the O that has most of a lone hole, as are a form's distances to the chosen site and to other forms. The film's change leaves out any atom that is added or taken out, with its bonds.", "film's_making": "The film is modelled by 8 cubic, periodic and stoichiometric cells of 174 atoms, with no surface and no hydrogen of their own. A learned potential cooled each from a melt, at 10 K/ps from 1,900 to 700 K, at no pressure. r²SCAN relaxed the cells to zero pressure, though a cube keeps a shear stress of about 1 GPa, and aged them: it put a vacancy (neutral, and +2) or a proton at each O, or a hydride beside each metal atom, relaxed, undid that and relaxed again, and kept any form that was over 0.04 eV lower with no O–O or metal–metal bond. A wider search can still find lower ones. A sputtered or ALD film isn't made so, and its structure may differ.", "known_errors": "At 30 sites of ten such defects in three compositions, r²SCAN's search was repeated with up to twice the starts and other random shakes. Of their 55 forms, 51 kept their energy within 0.05 eV. The other four differed by 0.3 to 0.5 eV (20 to 35% of r²SCAN's mean gap), two each way, so a search can miss a lower form. In cells four times as large, relaxed again in r²SCAN at the lower cutoff and with no new search, 55 formation energies moved by 0.13 eV, and 39 levels by 0.12 (root mean squares; both about 9% of that gap). Those of charged added O, of two holes and of two trapped electrons moved by up to 0.5. At the same structures, 16 r²SCAN levels differed in VASP by 0.04 eV, and 47 formation energies by 0.08 (root mean squares; 3 and 6% of that gap). From each method's conduction edge, 27 two-electron levels of added O, and of N, F or Cl in an O's place, lay on average 0.60 eV higher in r²SCAN than in the RPA with G₀W₀'s edge, and 0.42 higher in HSE06 (20 and 14% of G₀W₀'s gap). DD-PBE0's and HISS's differed from the RPA's by 2 and 4% of it (root mean squares).", "lab_check": "No energy or level of this defect in an amorphous film was compared with a measurement, so those and their trends with composition are unchecked. We found no sound measured energy of a peroxide of In, Ga or Zn. In crystals, the enthalpies of making Li₂O₂, SrO₂ and BaO₂ from their metals' oxides and O₂ were compared with measured ones, at 298 K and with r²SCAN's harmonic modes. HSE06's were too high by 0.29 eV for each added O (a root mean square; 49% of their size), which misses our bar of 0.2 eV, DD-PBE0's by 49%, HISS's by 41% and r²SCAN's by 27%. HSE06's changes between metals were off by 17% of the measured changes, within our bar of 50%. HSE06's gap of amorphous InGaZnO₄ is 21% under measured ones, and DD-PBE0's and HISS's are 8 to 9% over.", "cell": {"atoms": "In24 Ga36 Zn12 O102", "side_Å": 12.98, "film's_density_g/cm³": 5.81}, "site": "cell 2, site 158, an O that was chosen at random, apart from its cell's others", "cell's_gap_eV": {"r²SCAN": 1.59, "HSE06": 2.67, "DD-PBE0": 3.68, "HISS": 3.64, "HSE06, relaxed": 2.68}, "calculated_static_permittivity_in_the_correction": 12.9, "charges": [{"charge": "0", "starting_structures": "39", "it_is": "a peroxide ion", "bonds": ["O–O at 1.480 Å"], "its_anions": [{"atom": "O", "its_metals_(and_how_many_O_each_has)": "Ga at 2.06 Å (6 O), Ga at 2.24 Å (5 O), In at 2.28 Å (6 O)", "Bader_charge_e": -0.74}, {"atom": "O", "its_metals_(and_how_many_O_each_has)": "In at 2.19 Å (6 O), In at 2.45 Å (6 O)", "Bader_charge_e": -0.66}], "from_the_chosen_site_Å": 2.75, "film's_change": {"furthest_move": "O by 0.34 Å"}, "atoms_within_3.5_Å_xyz": "O 0.58 0.37 -0.27; O -0.58 -0.37 0.27; Ga 2.04 -1.00 -0.77; In -2.42 -0.36 -0.91; O 1.69 -1.81 0.91; Ga 1.22 2.22 0.83; In 0.64 1.26 -2.37; O 0.80 -2.07 -1.79; In -0.08 -2.10 1.93; O -1.40 1.06 -2.26; O 1.48 1.09 2.35; O -0.40 2.97 1.13; O 1.98 2.49 -0.91; O 2.29 -0.19 -2.54; O -1.18 -0.89 3.15; Ga -0.62 -3.15 -1.35", "its_own_atoms'_wavenumbers_cm⁻¹": [848, 498, 393, 358, 302, 195], "formation_energy_eV": {"r²SCAN": 0.05, "HSE06": 0.29, "DD-PBE0": 0.29, "HISS": 0.24, "HSE06, relaxed": 0.29}, "to_add_for_a_free_energy_eV": {"against": "0.2 bar of O₂"}}, {"charge": "−1", "starting_structures": "8", "its_anions": [{"atom": "O", "its_metals_(and_how_many_O_each_has)": "In at 2.09 Å (6 O), In at 2.21 Å (6 O)", "Bader_charge_e": -0.85, "spin": 0.7}], "atoms_with_at_least_0.1_of_the_hole's_spin": [{"atom": "O", "its_metals_(and_how_many_O_each_has)": "In at 2.09 Å (6 O), In at 2.21 Å (6 O)", "Bader_charge_e": -0.85, "spin": 0.7, "is_the_defect's_own_atom": true}, {"atom": "O", "its_metals_(and_how_many_O_each_has)": "Ga at 1.92 Å (6 O), Ga at 1.96 Å (5 O), In at 2.12 Å (6 O)", "Bader_charge_e": -1.16, "spin": 0.21, "from_the_first_Å": 2.34, "is_the_defect's_own_atom": false}], "from_the_chosen_site_Å": 3.15, "film's_change": {"furthest_move": "O by 0.61 Å", "move_over_0.5_Å": "1 O"}, "atoms_within_3.5_Å_xyz": "O 0.00 0.00 0.00; In -1.44 0.13 -1.51; In 0.87 -1.56 1.31; O 1.83 1.08 -0.96; O -0.16 -0.50 2.76; O -2.71 -0.90 -0.01; O -0.17 -2.87 -0.21; O 2.67 -1.26 0.31; In -2.06 0.13 2.38; O -0.40 1.54 -2.87; Ga 0.40 -2.62 -1.97; Ga 3.01 -0.38 -1.36; O 1.78 -1.49 -2.39; O -2.27 1.98 1.47; O -2.30 2.12 -1.28; O -0.90 -1.61 -2.85; O 2.50 1.61 1.75", "formation_energy_eV": {"r²SCAN": -0.21, "HSE06": -0.02, "DD-PBE0": -0.47, "HISS": -0.54, "HSE06, relaxed": -0.06}, "of_which_the_images'_correction_in_r²SCAN_eV": 0.12, "the_hole_as_it_relaxed_in_HSE06_directly,_with_that_method's_lengths_and_spins": {"its_anions": [{"atom": "O", "its_metals_(and_how_many_O_each_has)": "In at 2.09 Å (6 O), In at 2.24 Å (6 O)", "spin": 0.81}], "atoms_with_at_least_0.1_of_the_hole's_spin": [{"atom": "O", "its_metals_(and_how_many_O_each_has)": "In at 2.09 Å (6 O), In at 2.24 Å (6 O)", "spin": 0.81, "is_the_defect's_own_atom": true}, {"atom": "O", "its_metals_(and_how_many_O_each_has)": "Ga at 1.90 Å (6 O), Ga at 1.94 Å (5 O), In at 2.10 Å (6 O)", "spin": 0.12, "from_the_first_Å": 2.44, "is_the_defect's_own_atom": false}], "from_the_chosen_site_Å": 3.16, "from_the_other_charges'_forms_Å": {"0": 1.4, "−2": 0.8}, "film's_change": {"furthest_move": "O by 0.57 Å", "move_over_0.5_Å": "1 O"}, "formation_energy_eV": {"HSE06, relaxed": -0.06}}}, {"charge": "−2", "starting_structures": "39", "it_is": "an oxide ion", "its_anions": [{"atom": "O", "its_metals_(and_how_many_O_each_has)": "In at 2.08 Å (6 O), In at 2.12 Å (5 O), In at 2.20 Å (6 O)", "Bader_charge_e": -1.26}], "from_the_chosen_site_Å": 3.6, "film's_change": {"furthest_move": "O by 0.93 Å", "move_over_0.5_Å": "2 O"}, "atoms_within_3.5_Å_xyz": "O 0.00 0.00 0.00; In -0.86 0.18 -1.88; In 1.32 -1.42 0.85; In -1.24 0.24 1.80; O 0.52 -0.54 2.59; O -2.39 -1.07 -0.83; O 0.44 -2.82 -0.71; O -1.70 2.18 1.14; O 2.48 1.21 -1.43; O -1.70 2.20 -1.70; O -1.57 -2.25 1.77; O 3.17 -1.17 -0.12; Zn -0.09 3.19 1.27", "its_own_atoms'_wavenumbers_cm⁻¹": [586, 399, 275], "highest_filled_Kohn–Sham_level,_where_it's_over_the_valence_edge_and_lies_at_the_defect,_from_the_conduction_edge_eV": {"r²SCAN": -1.01, "HSE06": -2.07, "DD-PBE0": -3.08, "HISS": -3.02, "HSE06, relaxed": -2.14}, "formation_energy_eV": {"r²SCAN": -0.91, "HSE06": -1.04, "DD-PBE0": -1.92, "HISS": -1.95, "HSE06, relaxed": -1.11}, "of_which_the_images'_correction_in_r²SCAN_eV": 0.46, "to_add_for_a_free_energy_eV": {"against": "0.2 bar of O₂", "100 °C": 0.38}}], "between_the_charges'_forms_in_r²SCAN_Å": {"0 and −1": 1.3, "0 and −2": 2.1, "−1 and −2": 0.8}, "levels_from_the_conduction_edge_eV": {"(0/−2)": {"r²SCAN": -0.48, "HSE06": -0.67, "DD-PBE0": -1.1, "HISS": -1.09, "HSE06, relaxed": -0.7}, "(0/−1)": {"r²SCAN": -0.26, "HSE06": -0.31, "DD-PBE0": -0.76, "HISS": -0.77, "HSE06, relaxed": -0.35}, "(−1/−2)": {"r²SCAN": -0.7, "HSE06": -1.02, "DD-PBE0": -1.45, "HISS": -1.42, "HSE06, relaxed": -1.05}}, "those_levels_over_the_valence_edge_eV": {"(0/−2)": {"r²SCAN": 1.11, "HSE06": 2.0, "DD-PBE0": 2.58, "HISS": 2.54, "HSE06, relaxed": 1.98}, "(0/−1)": {"r²SCAN": 1.33, "HSE06": 2.35, "DD-PBE0": 2.92, "HISS": 2.87, "HSE06, relaxed": 2.33}, "(−1/−2)": {"r²SCAN": 0.89, "HSE06": 1.65, "DD-PBE0": 2.24, "HISS": 2.22, "HSE06, relaxed": 1.63}}, "correlation_energy_U,_the_second_electron's_level_less_the_first's_eV": {"r²SCAN": -0.44, "HSE06": -0.71, "DD-PBE0": -0.69, "HISS": -0.65, "HSE06, relaxed": -0.71}, "stablest_of_these_charges_at_the_conduction_edge,_before_any_hop": {"r²SCAN": "−2", "HSE06": "−2", "DD-PBE0": "−2", "HISS": "−2", "HSE06, relaxed": "−2"}, "those_methods_agree_on_it": true, "repeats": [{"method": "r²SCAN in VASP 6.6.1, with its usual PAW potentials (In_d, Ga_d, Zn and O), at 600 eV and at the same k-point and structures. Where a filled level lies within 0.5 eV of the conduction edge, the lower of a singlet and a triplet is taken. A charged cell's PBEsol start warns of BRMIX, as it begins from neutral atoms. The gases, the alignment, the gap and the edge are VASP's own, the last two from a run at Γ alone.", "cell's_gap_eV": 1.57, "formation_energy_by_charge_eV": {"0": -0.04, "−2": -0.95}, "level_(0/−2)_from_the_conduction_edge_eV": -0.46}], "note_on_the_runs": "A run of rough relaxations has up to four, with the time of all and the steps of the longest.", "run_times": ["rough r²SCAN relaxations of a search, in our DFT code, 33 runs (174 to 175 atoms): 63 to 922 s each on 4 vCPUs (AMD EPYC, Intel Xeon).", "relaxations with a learned potential, and not DFT, 2 runs (175 atoms): 7 to 8 s each on one shared H100.", "r²SCAN relaxation and single point, in our DFT code, 4 runs (174 to 175 atoms): 189 to 676 s each on 8 vCPUs (AMD EPYC, Intel Xeon).", "single points in HSE06, DD-PBE0, HISS, with the search for lower states, in our DFT code, 3 runs (175 atoms): 42 to 147 s each on one H100.", "HSE06 relaxation and single point, in our DFT code, 4 runs (175 atoms): 27 to 62 s each on one H100.", "r²SCAN force constants by finite differences, in our DFT code, 3 runs (174 to 175 atoms): 328 to 664 s each on 8 vCPUs (AMD EPYC, Intel Xeon).", "the molecule O₂ in each method, in our DFT code (2 atoms): 42 s on one H200.", "single points in HSE06, DD-PBE0, HISS, with the search for lower states, in our DFT code (174 atoms): 1,868 s on 16 vCPUs (Intel Xeon).", "HSE06 relaxation and single point, in our DFT code (174 atoms): 1,232 s on 16 vCPUs (Intel Xeon).", "single points in r²SCAN, HSE06, DD-PBE0, HISS, with the search for lower states, in our DFT code (174 atoms): 2,889 s on 32 vCPUs (AMD EPYC).", "single points in HSE06, with the search for lower states, in our DFT code (174 atoms): 39 s on one H100."]}